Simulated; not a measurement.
{"formula": "HfZr5N4", "space_group": "C2/m", "property": "orbital make-up of the electronic states", "method": {"name": "r²SCAN, with Löwdin's projections of the states", "program": "our DFT code", "known_error": "In our tests on 61 crystals, our DFT code and VASP agreed within 0.05 eV on a centre and 1 point on a share nine times in ten, but another choice of orbitals often changes a share by 10 to 60% of itself, and typically moves a centre by 0.1 eV, or by 0.3 for an early metal's d and 0.7 for a metal's p."}, "notes": ["Our DFT code projects the states on free atoms' orbitals, made orthogonal by Löwdin's method, and our own script averages over energy, so counts and shares are approximate.", "A shell's centre is the mean energy of the middle 80% of its filled states, over all its element's atoms, and its marks are the means around their 10% and 90% points. Its count includes its share of the bonds, so a formally empty shell has one too.", "What a shell has below the lowest energy that is counted, as in the 2s bands of N, O and F, is left out, so its count can be short.", "Energies are from the Fermi level, and states are counted down to −12 eV. A shell may have gaps between its marks, so its centre is a mean and needn't be a level. Weight in a distant band can pull a mark far out, and the centre too.", "Densities of states are of both spins, and are converged to about 5%, except beside narrow peaks and in dips. Those at the Fermi level are averaged over about 0.1 eV, so beside a steep edge they take in its tail.", "The rest of the states lies in shells that aren't named, such as most elements' outer s, or in no orbital, as between the atoms. Most metals' empty p shells aren't projected on, so their neighbours' counts and shares take in part of that weight.", "These states are calculated without spin–orbit coupling, which would split Hf 5d."], "values": {"filled_shells": {"Hf 5d": {"electrons_per_atom": 2.3, "centre_eV": -4.36, "lower_mark_eV": -6.4, "upper_mark_eV": -0.9}, "Zr 4d": {"electrons_per_atom": 2.7, "centre_eV": -2.5, "lower_mark_eV": -5.8, "upper_mark_eV": -0.3}, "N 2p": {"electrons_per_atom": 4.1, "centre_eV": -5.18, "lower_mark_eV": -6.4, "upper_mark_eV": -3.8}}, "states_at_the_fermi_level_per_eV_per_atom": 0.48, "mean_states_per_eV_per_atom_in_ranges_from_the_fermi_level": {"−1.5 to 0 eV": 0.5, "−0.3 to 0 eV": 0.62, "0 to 0.3 eV": 0.43, "0 to 1.5 eV": 0.44}, "shares_at_the_fermi_level_percent": {"Zr 4d": 80, "N 2p": 8, "Hf 5d": 5, "the rest": 6}, "states_at_the_fermi_level_per_eV_per_atom_of_its_element": {"Hf 5d": 0.26, "Zr 4d": 0.77, "N 2p": 0.1}}, "structure": {"cell": {"a": 13.977, "b": 3.264, "c": 6.527, "beta": 103.65}, "sites": [["Hf", "2a", 0, 0, 0], ["Zr", "2c", 0, 0, 0.5], ["Zr", "4i", 0.3319, 0, 0.6782], ["Zr", "4i", 0.3339, 0, 0.1549], ["N", "4i", 0.1641, 0, 0.0813], ["N", "4i", 0.4978, 0, 0.7555]], "relaxed_in": "r²SCAN", "starting_structure": "a calculated one from the Alexandria database"}, "ground_state": {"method": "r²SCAN", "program": "our DFT code", "energy_above_hull_meV_per_atom": 52, "magnetic_order": "none"}, "notes_on_the_results": {"notes": ["Within 1.5 eV of the Fermi level the density of states, per eV and atom and averaged over about 0.1 eV, is highest (0.67) at −0.20 eV. Within 1.5 eV of the Fermi level it is lowest (0.33) at −1.15 eV."]}, "run_times": {"this_property": ["Our DFT code, r²SCAN single point with density of states (10 atoms, 726 k-points, 4,851-point k-mesh for the density of states): 74 s on 16 vCPUs (AMD EPYC)."]}}